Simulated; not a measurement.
{"formula": "Nb4SiC2S", "space_group": "P-6m2", "property": "plasma frequency and Fermi velocity", "method": {"name": "r²SCAN", "program": "The DFT code and BoltzTraP2 26.3.1", "known_error": "In our tests on 28 metals, its plasma frequencies missed the measured ones by 13% in the median and were mostly too high, most of all in the magnets Fe and FeSn, at 1.7 and 2.6 times the measured."}, "notes": ["BoltzTraP2 interpolated the bands from 176 irreducible k-points. The sums over the Fermi surface are at 300 K, without spin–orbit coupling. The plasma frequency is Drude's, unscreened. All electrons are taken to have one mean free path λ, which isn't calculated. Correlations that make electrons heavier are left out."], "values": {"plasma_frequency_eV": 4.55, "rms_fermi_velocity_1e5_m_per_s": 5.12, "resistivity_times_mean_free_path_1e-16_ohm_m2": 13.2, "lowest_plasma_frequency_eV": 4.25, "highest_plasma_frequency_eV": 4.69, "resistivity_times_mean_free_path_along_best_axis_1e-16_ohm_m2": 12.8, "resistivity_times_mean_free_path_along_worst_axis_1e-16_ohm_m2": 14.0}, "structure": {"cell": {"a": 3.287, "c": 11.837}, "sites": [["Nb", "2g", 0, 0, 0.3497], ["Nb", "2h", "1/3", "2/3", 0.1569], ["Si", "1a", 0, 0, 0], ["C", "2i", "2/3", "1/3", 0.2543], ["S", "1d", "1/3", "2/3", 0.5]], "relaxed_in": "r²SCAN", "starting_structure": "a calculated one from the Open Quantum Materials Database"}, "ground_state": {"method": "r²SCAN", "program": "dft", "energy_above_hull_meV_per_atom": 65, "magnetic_order": "none"}, "notes_on_the_results": {"notes": ["The plasma frequency is 4.69 eV in the ab plane and 4.25 along c, with a root mean square of 4.55. On their own k-mesh, these sums have 0.42 states per eV and atom at the Fermi level.", "The resistivity times λ is 12.8 × 10⁻¹⁶ Ω m² in the ab plane and 14.0 along c, with a harmonic mean of 13.2."]}, "run_times": {"this_property": ["r²SCAN single point with band energies, 2 runs (8 atoms, 576 k-points): 20 s (bands at 72 k-points) and 23 s (bands at 176 k-points) on 4 vCPUs (Intel Xeon).", "r²SCAN single point with band energies (8 atoms, 576 k-points, bands at 320 k-points): 18 s on 16 vCPUs (Intel Xeon).", "BoltzTraP2, band interpolation and Boltzmann transport, 2 runs (8 atoms, 5 bands): 8 s (176 irreducible k-points) and 9 s (72 irreducible k-points) on 4 vCPUs (Intel Xeon).", "Together these used 8.8 vCPU-minutes."]}}